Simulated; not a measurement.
{"formula": "Cu5Ag3", "space_group": "P4/mmm", "property": "orbital make-up of the electronic states", "method": {"name": "r²SCAN, with Löwdin's projections of the states", "program": "our DFT code", "known_error": "In our tests on 61 crystals, our DFT code and VASP agreed within 0.05 eV on a centre and 1 point on a share nine times in ten, but another choice of orbitals often changes a share by 10 to 60% of itself, and typically moves a centre by 0.1 eV, or by 0.3 for an early metal's d and 0.7 for a metal's p."}, "notes": ["Our DFT code projects the states on free atoms' orbitals, made orthogonal by Löwdin's method, and our own script averages over energy, so counts and shares are approximate.", "A shell's centre is the mean energy of the middle 80% of its filled states, over all its element's atoms, and its marks are the means around their 10% and 90% points. Its count includes its share of the bonds, so a formally empty shell has one too.", "Energies are from the Fermi level, and states are counted down to −12 eV. A shell may have gaps between its marks, so its centre is a mean and needn't be a level. Weight in a distant band can pull a mark far out, and the centre too.", "Densities of states are of both spins, and are converged to about 5%, except beside narrow peaks and in dips. Those at the Fermi level are averaged over about 0.1 eV, so beside a steep edge they take in its tail."], "caution": "Some of these results are doubtful; see the notes after them.", "values": {"filled_shells": {"Cu 3d": {"electrons_per_atom": 9.8, "centre_eV": -2.89, "lower_mark_eV": -4.5, "upper_mark_eV": -1.8}, "Ag 4d": {"electrons_per_atom": 9.9, "centre_eV": -4.94, "lower_mark_eV": -6.3, "upper_mark_eV": -3.4}}, "states_at_the_fermi_level_per_eV_per_atom": 0.29, "mean_states_per_eV_per_atom_in_ranges_from_the_fermi_level": {"−1.5 to 0 eV": 0.31, "−0.3 to 0 eV": 0.28, "0 to 0.3 eV": 0.29, "0 to 1.5 eV": 0.26}, "shares_at_the_fermi_level_percent": {"Cu 3d": 21, "Ag 4d": 5, "the rest": 74}, "states_at_the_fermi_level_per_eV_per_atom_of_its_element": {"Cu 3d": 0.097, "Ag 4d": 0.042}}, "structure": {"cell": {"a": 2.814, "c": 13.792}, "sites": [["Cu", "1a", 0, 0, 0], ["Cu", "2g", 0, 0, 0.2113], ["Cu", "2h", 0.5, 0.5, 0.1058], ["Ag", "1b", 0, 0, 0.5], ["Ag", "2h", 0.5, 0.5, 0.344]], "relaxed_in": "r²SCAN", "starting_structure": "a calculated one from the Open Quantum Materials Database"}, "ground_state": {"method": "r²SCAN", "program": "our DFT code", "energy_above_hull_meV_per_atom": 54, "magnetic_order": "none"}, "notes_on_the_results": {"notes": ["Within 1.5 eV of the Fermi level the density of states, per eV and atom and averaged over about 0.1 eV, is highest (0.59) at the lower end of that range. Within 1.5 eV of the Fermi level it is lowest (0.24) at +1.35 eV.", "The rest of the states lies in shells that aren't named, such as most elements' outer s, or in no orbital, as between the atoms. At the Fermi level it is so large that the named shells are a poor description. Most metals' empty p shells aren't projected on, so their neighbours' counts and shares take in part of that weight."]}, "run_times": {"this_property": ["Our DFT code, r²SCAN single point with density of states (8 atoms, 507 k-points, 2,645-point k-mesh for the density of states): 15 s on 16 vCPUs (AMD EPYC)."]}}